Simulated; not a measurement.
{"formula": "LaCoGe2", "space_group": "Cmcm", "property": "thermal expansion", "method": {"name": "the quasi-harmonic approximation to first order (Grüneisen's relation), by finite displacements in r²SCAN", "program": "The DFT code for the forces and stresses, with our own scripts for the phonons and their sums", "known_error": "In our test of r²SCAN on 24 metals, mostly elements, which left out unsettled results, the mean coefficient near 300 K was typically 10% from the measured one, and nine in ten were within 27%."}, "notes": ["Wavevectors q are in the reciprocal axes of the conventional cell."], "caution": "The crystal's structure or ground state is in some doubt; see the notes after the results.", "structure": {"cell": {"a": 4.322, "b": 17.033, "c": 4.217}, "sites": [["La", "4c", 0, 0.11, 0.25], ["Co", "4c", 0, 0.3195, 0.25], ["Ge", "4c", 0, 0.4561, 0.25], ["Ge", "4c", 0, 0.7499, 0.25]], "relaxed_in": "r²SCAN", "starting_structure": "a calculated one from the Materials Project"}, "values": {"mean_linear_expansion_at_300_K_1e-6_per_K": null}, "ground_state": {"method": "r²SCAN", "program": "dft", "energy_above_hull_meV_per_atom": 0, "magnetic_order": "antiferromagnetic"}, "notes_on_the_results": {"notes": ["The expansion isn't settled, since its modes vary too much over the zone: a set of wavevectors and a finer one give mean linear coefficients of 11.8 and 12.1 × 10⁻⁶/K, and differ by up to 3.4 along an axis. The numbers that follow may be far off, and aren't counted as results. The phonons are frozen waves at 2 special wavevectors, in supercells of up to 32 atoms, with the crystal pulled and pushed by up to 0.8%. As a check, another set that samples the zone more coarsely (2 special wavevectors, in supercells of up to 32 atoms) gives a mean coefficient of 11.8 × 10⁻⁶/K and a mean Grüneisen parameter of 1.56, both at 300 K. Along an axis the two sets' coefficients differ by up to 3.4 × 10⁻⁶/K. Both sets were chosen by the learned potential PET-OMat, which gives 11.9 × 10⁻⁶/K for the mean coefficient at 300 K, on a structure that the potential relaxed and DFT didn't.", "At 300 K the mean linear coefficient is 12.1 × 10⁻⁶/K: 15.2 along a, 6.4 along b and 14.8 along c. The mean coefficient is 11.4 at 200 K, 12.4 at 400 K, 12.5 at 500 K, 12.6 at 700 K and 12.5 at 1000 K, and averages 12.5 from 300 to 1000 K. By 1300 K its length along an axis has changed by over 1.7%, beyond which this first-order theory isn't trusted. At face value, and if the crystal stays solid, it gives 12.5 at 1300 K. The modes and the stiffness are kept as at 0 K, so above 300 K a real crystal's coefficient usually rises further than these do. At 100 K these wavevectors give 8.6, which may be far off, since they stand poorly for the lowest modes.", "At 300 K the coefficient is the mean Grüneisen parameter, 1.61, times the heat capacity, 2.06 J/(K cm³), over three times the bulk modulus, 90.8 GPa by Reuss's bound, all at the volume that zero-point motion gives at 0 K. The first two multiply to the thermal pressure coefficient, by which the pressure rises at fixed volume: 3.31 MPa/K. The full quasi-harmonic approximation, which lets the crystal soften as it swells, gives 12.9 × 10⁻⁶/K, which is no surer. Here the full approximation takes each frequency as a straight line in the strain. In our test on seven cubic crystals, a fifth to a third of its rise over the first-order value came from that simplification.", "The lowest third of the modes, at 91 cm⁻¹ on average and with 48% of their kinetic energy on La, have a Grüneisen parameter of 1.36, and add 3.5 × 10⁻⁶/K to the mean coefficient. For the middle third (138 cm⁻¹, 55% on Ge) those are 1.58 and 4.0, and for the highest (212 cm⁻¹, 57% on Ge) 1.99 and 4.8. In the coarser set of wavevectors the parameters differ from these by up to 0.20, and the frequencies by up to 6%. The electrons add −0.1 × 10⁻⁶/K to the mean coefficient. No mode at these wavevectors has a negative Grüneisen parameter.", "If the cell were held, the thermal pressure would grow by 3.37 along a, 2.87 along b and 3.72 along c, in MPa/K. The compliances that turn that into strain, at the volume of 0 K, are S₁₁ = 8.49, S₂₂ = 8.87, S₃₃ = 8.29, S₁₂ = −2.07, S₁₃ = −1.99 and S₂₃ = −3.26 per TPa.", "Zero-point motion changes the static crystal's volume by +0.43%, and warming to 300 K by a further +0.78%, which makes 19.64 Å³ per atom. That takes the bulk modulus from the static crystal's 92.3 GPa to 87.9. The heat capacity at 300 K is 24.1 J/(K·mol of atoms) at constant volume, and 24.6 at constant pressure. Of each, 0.3 is the electrons'.", "The calculated modes' frequencies follow, in cm⁻¹ at the volume of 0 K, with each one's Grüneisen parameter under an even pressure in brackets. At q = (1/4, 1/4, 1/4), which stands for 50.0% of the zone: 67 (1.25), 74 (1.26), 83 (1.14), 90 (1.34), 98 (1.41), 101 (1.33), 108 (1.46), 110 (1.61), 122 (1.48), 123 (1.32), 125 (1.56), 130 (1.60), 133 (1.42), 140 (1.64), 161 (1.89), 167 (1.75), 181 (1.71), 186 (2.01), 188 (2.19), 199 (2.45), 208 (1.74), 221 (1.99), 252 (1.96), 259 (1.86). At q = (1/4, 1/4, 1/4), which stands for 50.0% of the zone: 67 (1.28), 73 (1.40), 84 (1.07), 90 (1.42), 98 (1.66), 101 (1.21), 108 (1.63), 110 (1.32), 121 (1.65), 122 (1.43), 125 (1.24), 130 (1.59), 135 (1.34), 142 (1.60), 162 (1.92), 166 (1.86), 181 (1.87), 187 (1.93), 190 (2.11), 199 (2.43), 208 (1.83), 219 (2.00), 253 (1.90), 259 (1.89).", "In DFT the crystal has no imaginary mode at the wavevectors that were calculated for these numbers, near the volume that zero-point motion gives it. The electrons are smeared by 0.25 eV, which can hide an instability that comes from states near the Fermi level. The crystal is stable throughout the zone in the learned potential PET-OMat, on a structure that the potential relaxed and DFT didn't. In a metal the axes are much less sure than their mean. Left out are defects, melting and other changes of phase, and any anharmonicity beyond the modes' shift with strain. The spins are held in their order of 0 K at every temperature, so the change of volume as that order is lost, as in Invar, is left out too, as is their heat capacity. Heat's excitation of an ion's low-lying d or f levels isn't calculated, so where such levels are unequally filled the axes can be far off.", "A separate calculation of its harmonic spectrum, by frozen waves, found no imaginary mode at its own wavevectors.", "The remaining notes are on the crystal's structure and ground state.", "Only some starts reach its moments, and DFT often gives such a metal moments that the real one lacks, so this one's may not be real.", "In its magnetic order, a distortion strains the crystal by up to 0.3%, which is averaged out in the structure that is given."]}, "run_times": {"this_property": ["The learned potential PET-OMat, relaxation, and quasi-harmonic phonons in supercells (8-atom unit cell): 1.8 min on 4 vCPUs (AMD EPYC).", "r²SCAN single point, 334 runs (spin-polarised): from 32 s (16 atoms, 96 k-points) to 3.2 min (32 atoms, 48 k-points) on 16 vCPUs (AMD EPYC), summing to 8.4 h.", "Together these used 134 vCPU-hours."]}}